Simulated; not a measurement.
{"material": "amorphous Si₆₃Y₂₅Al₁₂ oxide", "nominal_atomic_percent": {"Al": 4.26, "O": 64.48, "Si": 22.38, "Y": 8.88}, "how_its_cells_were_made": "The learned potential PET-MAD-S 1.6 cooled 6 melts of about 100 atoms (starting temperature 3900 to 4200 K) at 85 to 92 K/ps, with its pressure corrected to DFT's, to 45% of their starting temperature, and then to 300 K in a few ps. VASP, in r²SCAN+rVV10 without spin, then relaxed each glass's atoms and volume at 0 K. Springs kept the hot anions from pairing. So fast a quench leaves more disorder than a real glass has, and the composition may really crystallise or unmix.", "cells": 6, "density": {"method": "The volume that VASP's r²SCAN+rVV10 gave after the learned potential's quench.", "known_error": "It was 4% from the measured density (root mean square) in 45 oxide glasses and dense films.", "g_per_cm3": 3.09}, "thermal_conductivity": {"method": "Calculated by the harmonic theory of Allen and Feldman, in r²SCAN+rVV10 without spin, by our plane-wave PAW DFT code. That relaxed each cell's atoms again at its volume, to 0.003 eV/Å, and found its force constants by perturbation theory, at 500 eV and Γ. They were interpolated to 4×4×4 wavevectors, with the long-ranged forces of the Born charges. A mode's diffusivity sums its couplings to the others by the heat flux, and we gave that sum's delta function a Gaussian's standard deviation of 1.4 meV, which is four spacings of the lower half of the modes. The modes have Bose–Einstein statistics, and the structure is frozen at every temperature. Anharmonicity, the long free paths of sound waves, any electrons' heat and a film's interfaces are left out.", "known_error": "It usually reads low, and it failed its check on films. For about 55 bulk oxide glasses at room temperature, it gave a median 0.8 of the measured value, and 0.65 to 1.1 for eight in ten. About a quarter of those were measured as diffusivities, which we multiplied by our own heat capacities. For 19 oxide and nitride films the median was 0.8 too, but that range was 0.5 to 1.6, and it predicted the changes between one laboratory's films no better than assuming none. In–Zn and In–Ga–Zn oxides read 0.45 to 0.75, and no oxide of Hf or Zr could be checked. Other temperatures are nearly unchecked, and the cold values can be much lower still, as Si₃N₄'s was at 100 K.", "numerical_tests": "In tests on three to fourteen oxide cells each, other k-points, a higher cutoff or HSE06 moved the value at 300 K by under 2%. Twice the atoms moved Al₂O₃'s by 2%, and SiO₂'s by −1 ± 8%. VASP's force constants, with our own sum, agreed within 3% in two cells.", "cautions": ["Some of these results are doubtful; see the notes after them."], "at_300_k_w_per_m_k": 0.775, "its_standard_error_over_the_cells": 0.01, "by_cell_at_300_k_w_per_m_k": {"1": 0.797, "2": 0.731, "3": 0.775, "4": 0.8, "5": 0.806, "6": 0.74}, "thermal_diffusivity_at_300_k_mm2_per_s": 0.402, "by_temperature_w_per_m_k": {"100 K": 0.408, "150 K": 0.551, "200 K": 0.65, "250 K": 0.722, "300 K": 0.775, "400 K": 0.848, "500 K": 0.894, "600 K": 0.924}, "notes_on_the_results": {"cautions": ["In cells 2 and 5, some interpolated modes away from Γ are imaginary, and are left out.", "In cell 5, halving or doubling the Gaussian changes the value at 100 K by 15%."]}}, "minimum_thermal_conductivity": {"method": "Cahill and Pohl's formula, for comparison, with the speeds of sound from Voigt's averages of VASP's r²SCAN+rVV10 elastic constants. For those a learned potential proposed how the ions follow a strain.", "known_error": "For about 75 oxides and nitrides, the value at 300 K was a median 1.0 times the measured one, and 0.7 to 1.6 for eight in ten. Such cells' Young's moduli average about a fifth under the measured ones, so the speeds are probably a tenth low.", "longitudinal_and_transverse_speeds_km_per_s": [5.58, 3.21], "at_300_k_w_per_m_k": 1.0, "at_high_temperature_w_per_m_k": 1.2}, "thermodynamics": {"method": "Our harmonic sums over the same r²SCAN+rVV10 modes of our DFT code, at constant volume.", "known_error": "They weren't checked against measurements. They leave out anharmonicity, expansion, the glass transition and the configurational entropy.", "heat_capacity_j_per_g_k": {"100 K": 0.238, "150 K": 0.366, "200 K": 0.47, "250 K": 0.554, "300 K": 0.623, "400 K": 0.725, "500 K": 0.792, "600 K": 0.837}, "vibrational_entropy_at_300_k_j_per_k_and_mole_of_atoms": 15.9, "zero_point_energy_mev_per_atom": 93.1}, "vibrations": {"method": "Our sums over the same harmonic r²SCAN+rVV10 modes and Allen–Feldman diffusivities of our DFT code, with the cells pooled. A participation ratio is 1 where all atoms share a mode's energy equally.", "known_error": "They weren't checked against measurements. In four cells of various glasses, VASP's wavenumbers agreed within about 5 cm⁻¹ (root mean square). So small a cell describes the lowest band poorly, and overstates a localised mode's participation ratio.", "columns": ["per cent of the modes", "their mean diffusivity in mm²/s", "per cent of the conductivity at 300 K", "their mean participation ratio at Γ", "per cent of the infrared intensity at Γ, by the Born charges of every cell"], "by_wavenumber_per_cm": {"0 to 100": [6.6, 0.797, 20.4, 0.32, 0.5], "100 to 200": [14.7, 0.557, 30.4, 0.39, 2.3], "200 to 300": [13.3, 0.383, 17.7, 0.43, 4.5], "300 to 400": [12.7, 0.321, 12.6, 0.44, 6.4], "400 to 500": [12.0, 0.288, 9.3, 0.42, 10.8], "500 to 600": [7.4, 0.227, 3.9, 0.35, 5.6], "600 to 700": [5.1, 0.19, 1.8, 0.27, 4.1], "700 to 800": [5.1, 0.171, 1.3, 0.24, 4.8], "800 to 900": [4.4, 0.085, 0.4, 0.12, 10.5], "900 to 1000": [6.4, 0.139, 0.8, 0.14, 19.4], "1000 to 1100": [7.8, 0.208, 1.1, 0.18, 20.1], "1100 to 1200": [3.8, 0.26, 0.5, 0.12, 9.8], "1200 to 1300": [0.6, 0.133, 0.0, 0.03, 1.2]}}, "dielectric_response": {"method": "Perturbation theory in r²SCAN+rVV10 by our DFT code, on a shifted 2×2×2 mesh, with the ions' part from the harmonic modes at Γ. One soft mode can dominate that part in a cell, so these are medians over every cell.", "known_error": "These weren't themselves checked against measurements. In 356 oxide cells both constants were a median 2% above those of a method in VASP, whose static constant erred by about 25% against measured oxides. That one was 1.6 to 1.8 times too high for five of nine films with much La or Zr, and only 0.4 to 0.6 of the four highest measured constants, those of Nb₂O₅, SrTa₂O₆, LaLuO₃ and a bismuth borate.", "electronic_dielectric_constant": 2.64, "static_dielectric_constant": 7.57, "mean_born_charges_e": {"Al": 2.73, "O": -1.79, "Si": 3.22, "Y": 3.58}}, "run_times": ["r²SCAN+rVV10 relaxation, perturbation theory with a field and Allen–Feldman sums in our DFT code, 6 runs (96 to 101 atoms): 429 to 508 s each on 16 vCPUs (AMD EPYC)."]}